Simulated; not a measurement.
{"material": "rutile TiO₂ with 1 Al for Ti and 1 Ta for Ti in 8 formula units, in the lowest arrangement found, as a (001) film at −2% biaxial strain", "wanted": "its permittivity, soft modes and gap, as a capacitor's dielectric", "series": ["rutile TiO₂ with 1 Al for Ti and 1 M for Ti in 8 formula units, in the lowest arrangement found, as a (001) film at −2% biaxial strain: M changes", "rutile TiO₂ with 1 Al for Ti in 8 formula units, made neutral, in the lowest arrangement found, as a (001) film at −2% biaxial strain: what makes it neutral changes", "rutile TiO₂ with 1 Al for Ti and 1 Ta for Ti in 8 formula units, in the lowest arrangement found, as a (hkl) film at −2% biaxial strain: the film's plane changes", "rutile TiO₂ with 1 Al for Ti and 1 Ta for Ti in 8 formula units, in the lowest arrangement found, as a (001) film under biaxial strain: the strain changes"], "method": "Plane-wave PAW DFT in VASP 6.6.1 (a patched build, r10), at 0 K and without spin, in a neutral periodic cell, Ti₆AlTaO₁₆. It has a cutoff of 600 eV, mostly the GW potentials, a correction for Pulay stress, and 16 k-points, moved a quarter of a step off Γ. The learned potential PET-MAD relaxed all 4 distinct arrangements of the added and missing atoms, and the film keeps the stress-free cell's. It then searched for distortions from 33 shaken starts, and PBEsol relaxed its lowest minimum. As the cell repeats, its added Al and Ta atoms form endless rows of sites under 4.7 Å apart. Each functional relaxed the atoms and the lattice itself, and went on downhill wherever a vibration at Γ was unstable, alone or with a strain, whose stiffness was taken from the learned potential. So only distortions with this cell's period were tried. The film is a bulk cell with no surfaces, which can stretch and shear out of its plane. Its strain is counted from the stress-free cell's lattice in the same functional, with the shear that its dopants' order gives it, and is positive in tension. Force constants are by central differences: along all 69 directions in PBEsol, and along the soft and polar ones (13 in r²SCAN+rVV10 and 13 in the LDA) in the others, with PBEsol's between the rest. Optical permittivities and Born charges are by perturbation theory, which VASP doesn't have for meta-GGAs. So each permittivity that is labelled r²SCAN+rVV10 has that functional's structure and forces, but PBEsol's optical part and Born charges on that structure. For fields of 1 MV/cm, the atoms are relaxed at fixed strain under the field's forces on their zero-field Born charges, with the symmetry that the field leaves. Gaps are on a finer mesh through Γ. A hybrid's is for the r²SCAN+rVV10 structure, as PBEsol's gap there plus the hybrid's change from it on a coarse mesh. The dielectric-dependent hybrid is PBE0 with its share of exact exchange set to 1 over PBEsol's mean optical permittivity there.", "definitions": "Permittivities are relative and at fixed strain, for one domain with classical ions at 0 K, and have no part from moving walls, hopping defects or carriers. a, b and c are the conventional axes of the ideal rutile structure, as this cell deforms them. Where it shears them, values along a, b and c are along the three perpendicular directions that lie nearest to them. A mean is a third of the trace. A numerical range is for every force constant being 0.1 eV/Å² stiffer or softer, and a permittivity is given as over a value where a direction that carries a dipole is too flat to resolve. The permittivity between two fields is the change in electric displacement over the change in field, each applied to the relaxed cell. An axis's soft mode is the lowest transverse vibration that gives at least a tenth of the ions' permittivity along it, or else the one that gives most. Where several give about a tenth, a slight change in the forces can change which that is. Even with no strain, a film's plane can split equal vibrations, and so their share. A negative frequency is an imaginary one. A polar distortion is one that allows a polarisation which the ions on their ideal sites wouldn't, and may be only a dopant's off-centring. Shifts are from the nearest ideal sites, less the anions' mean shift. Their polarisation has no part from the electrons, and includes that of the atoms that move around a dopant or vacancy, which isn't ferroelectricity. Space groups hold within 0.012 Å, and coordinations are Hoppe's effective ones. A cell's framework is the bonds of the cations on Ti's sites, up to 1.3 times each one's mean length. The cell counts as its phase while it keeps most of the ideal framework's bonds, gains few others, and keeps roughly its shape, so it may be tilted, distorted, or rebuilt around a dopant.", "known_errors": ["Against measurements, where the first method is judged by marks that were set beforehand. In these checks alone, a cell with any polar distortion counts as having a 1/ε of 0, since none of the measured crystals is ferroelectric.", "1/ε of rutile, anatase, SnO₂ and GeO₂ at room temperature, in r²SCAN+rVV10, PBEsol and the LDA: 7 values are off by a mean 27%, 31% and 21%, or with signs −23%, −31% and −19% (mark 20%). That misses.", "1/ε of rutile, titanates and BaZrO₃ under 50 K, in r²SCAN+rVV10, PBEsol and the LDA: 6 values are off by a mean 32%, 49% and 31%, or with signs −27%, −49% and −2.7% (mark 20%). That misses.", "1/ε between undoped oxides or their axes, in r²SCAN+rVV10, PBEsol and the LDA: 20 changes are off by 23%, 24% and 26% of their mean size (mark 50%); the sign is right in 20, 20 and 20 of 20 (mark 80%). That passes. Scored again afterwards, with each polar cell's own permittivity: 20 changes are off by 24%, 26% and 26% of their mean size; the sign is right in 20, 19 and 20 of 20.", "1/ε with doping or alloying, in rutile, perovskites and MgO, where Al in rutile has only a sign, in r²SCAN+rVV10, PBEsol and the LDA: 7 changes are off by 132%, 122% and 136% of their mean size (mark 50%); the sign is right in 8, 5 and 7 of 10 (mark 80%). That misses. Scored again afterwards, with each polar cell's own permittivity: 7 changes are off by 62%, 72% and 63% of their mean size; the sign is right in 8, 6 and 7 of 10.", "Anatase's soft mode under strain, with no measurement on strained rutile, in r²SCAN+rVV10, PBEsol and the LDA: 3 changes are off by 113%, 121% and 62% of their mean size (mark 50%); the sign is right in 3, 3 and 3 of 3 (mark 100%). That misses.", "SrTiO₃'s permittivity between ±1 MV/cm at room temperature, from a fit that is probably extrapolated, and which of two directions in rutile a field lowers more, in r²SCAN+rVV10, PBEsol and the LDA: 1 value is off by 39%, 54% and 17%, or with signs 39%, 54% and 17% (mark 30%); the sign is right in 1, 1 and 1 of 1 (mark 100%). That misses.", "Undoped oxides' soft modes at room temperature, in r²SCAN+rVV10, PBEsol and the LDA: 11 values are off by a mean 17%, 27% and 15%, or with signs −14%, −27% and −9% (mark 15%). That misses.", "Lattice constants from rutile to RuO₂, IrO₂ and SnO₂, in r²SCAN+rVV10, PBEsol and the LDA: 6 changes are off by 10%, 17% and 16% of their mean size (mark 20%); the sign is right in 6, 6 and 6 of 6 (mark 100%). That passes.", "Undoped oxides' lattice constants at room temperature, in r²SCAN+rVV10, PBEsol and the LDA: 12 values are off by a mean 0.2%, 0.3% and 1.2%, or with signs −0.2%, −0.3% and −1.2% (mark 0.5%). That passes.", "Undoped oxides' optical permittivity, which for the first method is PBEsol's on its structure, in r²SCAN+rVV10, PBEsol and the LDA: 7 values are off by a mean 15%, 16% and 15%, or with signs 15%, 16% and 15% (mark 10%). That misses.", "Undoped oxides' gaps, mostly optical ones, in HSE06, the dielectric-dependent hybrid, r²SCAN+rVV10, PBEsol and the LDA: 18 values are off by a mean 8%, 6%, 29%, 42% and 40%, or with signs −2.6%, 3.0%, −29%, −42% and −40% (mark 10%); 11 changes are off by 38%, 20%, 38%, 48% and 43% of their mean size (mark 50%); the sign is right in 10, 11, 10, 9 and 10 of 11 (mark 80%). That passes.", "Undoped rutile TiO₂ is much too soft here. Its permittivity in r²SCAN+rVV10 is about 270 along a and 440 along c, against a measured 90 and 167 at room temperature, and 115 and 251 at 4 K (Samara and Peercy). So it probably turns polar too readily with strain or dopants. In PBEsol even the stress-free crystal distorts, by its vibration at (½, ½, ¼), which the real one doesn't.", "A ferroelectric cell's permittivity is that of one frozen domain. So a dopant or strain that makes it more polar can lower it here, and yet raise it at room temperature, by bringing the Curie point nearer. No such permittivity has a check against measurements.", "A finer k-mesh moved a soft mode's force constant by up to 0.1 eV/Å² in rutile, anatase and SrTiO₃, which is about 3% of a permittivity of 100, and 30% of one of 1,000. Equivalent axes can differ by as much. Four cases were repeated whole on finer meshes, which moved their gaps by under 1%.", "In the first 63 repeats in Quantum ESPRESSO, with other potentials, PBEsol's 1/ε differed by a median 3%. Soft crystals differed more: KTaO₃'s permittivity was about 330 here and 2,500 there, and BaO's 109 and 75.", "A doped cell is one arrangement, and not an average over them. So the arrangement, and the cell's shape, can decide the sign of a change, and of a trend with the share.", "The learned potential slightly favours polar forms. Of the first 135 cells that were searched again from another seed, two ended lower, by 1 and 4 meV per formula unit. "], "doubts": ["Some of these results are doubtful; see the notes after them."], "static_permittivity_normal_to_the_film": {"r²SCAN+rVV10": 85.8, "PBEsol": 102, "LDA": 84.7}, "static_permittivity_along_a_b_c": {"r²SCAN+rVV10": [121, 121, 85.8], "PBEsol": [126, 126, 102], "LDA": [122, 122, 84.7]}, "mean_static_permittivity": {"r²SCAN+rVV10": 109, "PBEsol": 118, "LDA": 109}, "principal_static_permittivities": {"r²SCAN+rVV10": [75.8, 85.7, 166], "PBEsol": [89.1, 99.9, 165], "LDA": [82.3, 84.6, 161]}, "optical_permittivity_along_a_b_c": {"PBEsol on the r²SCAN+rVV10 structure": [6.71, 6.71, 7.49], "PBEsol": [6.63, 6.63, 7.47], "LDA": [6.74, 6.74, 7.53]}, "normal to the film": {"static_permittivity's_numerical_range": {"r²SCAN+rVV10": [83.9, 88.0], "PBEsol": [98.9, 105], "LDA": [82.9, 86.8]}, "permittivity_between_fields_of_±1_MV_per_cm": {"r²SCAN+rVV10": 85.6, "PBEsol": 101, "LDA": 84.6}, "polarisation_gained_in_each_field_uC_per_cm2": {"r²SCAN+rVV10": [7.48, 7.5], "PBEsol": [8.93, 8.79], "LDA": [7.37, 7.43]}, "energy_stored_in_each_field_J_per_cm3": {"r²SCAN+rVV10": [3.72, 3.74], "PBEsol": [4.45, 4.36], "LDA": [3.67, 3.71]}}, "soft_mode_along_a_b_c_per_cm": {"r²SCAN+rVV10": [115, 115, 134], "PBEsol": [98, 98, 134], "LDA": [114, 114, 131]}, "its_share_of_the_ions'_permittivity": {"r²SCAN+rVV10": [0.39, 0.39, 0.11], "PBEsol": [0.1, 0.1, 0.13], "LDA": [0.34, 0.34, 0.11]}, "the_cell's_lowest_and_highest_optical_vibration_per_cm": {"PBEsol": [36, 871]}, "gap_eV": {"r²SCAN+rVV10": 2.4, "PBEsol": 2.02, "LDA": 2.0, "HSE06": 3.6, "dielectric-dependent hybrid": 3.34}, "dielectric-dependent_hybrid's_share_of_exact_exchange": 0.143, "space_group": {"r²SCAN+rVV10": "Cm, with a polar distortion", "PBEsol": "Cm, with a polar distortion", "LDA": "Cm, with a polar distortion"}, "a_b_c_A": {"r²SCAN+rVV10": [4.489, 4.489, 2.997], "PBEsol": [4.5, 4.5, 2.989], "LDA": [4.46, 4.46, 2.97]}, "angles_deg": {"r²SCAN+rVV10": [90.0, 90.0, 90.3], "PBEsol": [90.0, 90.0, 90.2], "LDA": [90.0, 90.0, 90.3]}, "volume_per_formula_unit_A3": {"r²SCAN+rVV10": 30.19, "PBEsol": 30.27, "LDA": 29.53}, "mean_polar_shift_of_Ti_along_a_b_c_A": {"r²SCAN+rVV10": [0.011, 0.011, -0.033], "PBEsol": [0.017, 0.017, -0.036], "LDA": [0.01, 0.01, -0.032]}, "polarisation_of_the_ions'_shifts_by_formal_charges_uC_per_cm2": {"r²SCAN+rVV10": 6.3, "PBEsol": 7.2, "LDA": 6.1}, "as_a_film": {"normal_along_a_b_c": [0.0, 0.0, 1.0], "mean_stress_in_the_plane_GPa": {"r²SCAN+rVV10": -8.3, "PBEsol": -7.6, "LDA": -8.5}, "energy_over_the_stress-free_cell_meV_per_formula_unit": {"r²SCAN+rVV10": 30.9, "PBEsol": 28.6, "LDA": 30.8}}, "what_explains_them_in_r²SCAN+rVV10": {"by_element": {"Ti": {"mean_bond_A": 1.939, "shortest_bond_A": 1.858, "coordination": 5.9, "largest_shift_A": 0.14, "mean_PBEsol_born_charge_along_a_b_c_e": [6.21, 6.21, 6.91]}, "Al": {"mean_bond_A": 1.902, "shortest_bond_A": 1.885, "coordination": 6.0, "largest_shift_A": 0.01, "mean_PBEsol_born_charge_along_a_b_c_e": [3.63, 3.63, 4.18]}, "Ta": {"mean_bond_A": 1.965, "shortest_bond_A": 1.946, "coordination": 6.0, "largest_shift_A": 0.01, "mean_PBEsol_born_charge_along_a_b_c_e": [7.28, 7.28, 8.53]}, "O": {"largest_shift_A": 0.06, "mean_PBEsol_born_charge_along_a_b_c_e": [-3.01, -3.01, -3.39]}}, "framework's_bonds": {"ideal": 48, "lost": 0, "new": 0}, "valence_edge": {"over_the_mean_potential_at_the_oxygen_cores_eV": 122.81, "elements'_shares": {"O": 0.99}}, "conduction_edge": {"over_the_mean_potential_at_the_oxygen_cores_eV": 125.21, "elements'_shares": {"Ti": 0.88, "O": 0.07, "Ta": 0.05}}}, "changes": {"from": "rutile TiO₂ with 1 Al for Ti and 1 Ta for Ti in 8 formula units, in the lowest arrangement found, as a (001) film at 0% biaxial strain", "1000 over the static permittivity normal to the film": {"r²SCAN+rVV10": 0.8, "PBEsol": 0.5, "LDA": 1.0, "methods_agree_on_the_sign": "yes"}, "1000 over the mean static permittivity": {"r²SCAN+rVV10": -0.2, "PBEsol": 0.1, "LDA": -0.4, "methods_agree_on_the_sign": "too close to tell"}, "the permittivity between fields of ±1 MV/cm normal to the film": {"r²SCAN+rVV10": -6.0, "PBEsol": -7.0, "LDA": -7.7, "methods_agree_on_the_sign": "yes"}, "the gap, in eV": {"r²SCAN+rVV10": 0.05, "PBEsol": 0.03, "LDA": 0.06, "HSE06": 0.04, "dielectric-dependent hybrid": 0.01, "methods_agree_on_the_sign": "too close to tell"}}, "r²SCAN+rVV10_structure": {"cell_A": [[4.477, 4.477, -0.001], [4.501, -4.501, 0.0], [-4.488, 0.013, -5.993]], "fractional_positions": {"Ti": "0.3730 0.8759 0.7517; 0.8955 0.3836 0.7673; 0.2494 0.2469 0.4938; 0.6239 0.1280 0.2560; 0.0053 0.0090 0.0181; 0.5017 0.4937 0.9874", "Al": "0.1246 0.6251 0.2501", "Ta": "0.7484 0.7502 0.5004", "O": "0.3729 0.1776 0.7472; 0.3729 0.5696 0.7472; 0.0526 0.7455 0.4910; 0.4365 0.7454 0.4908; 0.1236 0.3240 0.2497; 0.1236 0.9257 0.2497; 0.2002 0.5043 0.0086; 0.8749 0.0733 0.7511; 0.8749 0.6777 0.7511; 0.5541 0.2501 0.5002; 0.9449 0.2503 0.5007; 0.6226 0.4241 0.2451; 0.3006 0.9980 0.9959; 0.6922 0.9975 0.9950; 0.6226 0.8210 0.2451; 0.8091 0.5035 0.0071"}}, "notes_on_the_results": {"doubts": ["In r²SCAN+rVV10, PBEsol and the LDA the cell is polar, so its permittivity may be a frozen ferroelectric's, and far from that at room temperature."]}, "run_times": ["a search with the learned potential PET-MAD, 2 runs (24 atoms): 122 to 127 s each on 16 vCPUs (AMD EPYC).", "PBEsol relaxation in VASP, 6 runs (24 atoms): 290 to 405 s each on 16 vCPUs (AMD EPYC).", "PBEsol forces on displaced atoms in VASP, 16 runs (24 atoms): 569 to 1,234 s each on 16 vCPUs (AMD EPYC, Intel Xeon).", "r²SCAN+rVV10 relaxation in VASP, 2 runs (24 atoms): 976 to 1,233 s each on 16 vCPUs (AMD EPYC, Intel Xeon).", "PBEsol permittivity and Born charges by perturbation theory in VASP, 3 runs (24 atoms): 783 to 1,003 s each on 16 vCPUs (AMD EPYC, Intel Xeon).", "r²SCAN+rVV10 forces on displaced atoms in VASP, 10 runs (24 atoms): 536 to 919 s each on 16 vCPUs (AMD EPYC, Intel Xeon).", "r²SCAN+rVV10 relaxation under constant forces in VASP, 3 runs (24 atoms): 863 to 1,244 s each on 16 vCPUs (AMD EPYC, Intel Xeon).", "r²SCAN+rVV10 levels on a fine mesh in VASP (24 atoms): 360 s on 16 vCPUs (Intel Xeon).", "PBEsol relaxation under constant forces in VASP, 2 runs (24 atoms): 229 to 437 s each on 16 vCPUs (AMD EPYC, Intel Xeon).", "PBEsol levels on a fine mesh in VASP, 3 runs (24 atoms): 226 to 249 s each on 16 vCPUs (AMD EPYC).", "LDA relaxation in VASP, 2 runs (24 atoms): 457 to 485 s each on 16 vCPUs (AMD EPYC).", "LDA forces on displaced atoms in VASP, 6 runs (24 atoms): 193 to 627 s each on 16 vCPUs (AMD EPYC, Intel Xeon).", "LDA permittivity and Born charges by perturbation theory in VASP (24 atoms): 902 s on 16 vCPUs (AMD EPYC).", "LDA relaxation under constant forces in VASP, 2 runs (24 atoms): 218 to 381 s each on 16 vCPUs (AMD EPYC, Intel Xeon).", "LDA levels on a fine mesh in VASP (24 atoms): 332 s on 16 vCPUs (AMD EPYC).", "HSE06 single point in VASP, 2 runs (24 atoms): 856 to 1,636 s each on 32 vCPUs (AMD EPYC, Intel Xeon).", "dielectric-dependent hybrid single point in VASP (24 atoms): 729 s on 32 vCPUs (AMD EPYC)."]}